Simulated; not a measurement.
{"formula": "Ba2Pd6GaP", "space_group": "R-3m", "property": "electric field gradients and quadrupole couplings", "method": {"name": "r²SCAN", "program": "dft", "known_error": "In our tests on 74 crystals, 83 quadrupole couplings of various elements lay typically 10% from the measured ones, and within 25% four times in five, though small ones can be far off."}, "notes": ["The gradients are for atoms at rest. Vzz is the tensor's principal value of largest size. A coupling is the size of eQVzz/h, for the isotope's tabulated quadrupole moment Q (Stone, IAEA, INDC(NDS)-0833, 2021)."], "caution": "Some of these results are doubtful; see the notes after them.", "structure": {"cell": {"a": 6.502, "c": 17.305}, "sites": [["Ba", "6c", 0, 0, 0.2835], ["Pd", "18h", 0.1409, 0.8591, 0.1134], ["Ga", "3a", 0, 0, 0], ["P", "3b", 0, 0, 0.5]], "relaxed_in": "r²SCAN", "starting_structure": "a calculated one from the Alexandria database"}, "values": {"sites": {"Ba": {"Vzz_1e21_V_per_m2": -4.37, "asymmetry": 0.0, "isotope": "137Ba", "quadrupole_coupling_size_MHz": 24.9, "highest_NQR_line_MHz": 12.5}, "Pd": {"Vzz_1e21_V_per_m2": null}, "Ga": {"Vzz_1e21_V_per_m2": -16.0, "asymmetry": 0.0, "Vzz_axis": "along c", "isotope": "69Ga", "quadrupole_coupling_size_MHz": 66.0, "highest_NQR_line_MHz": 33.0}, "P": {"Vzz_1e21_V_per_m2": 1.69, "asymmetry": 0.0}}}, "ground_state": {"method": "r²SCAN", "program": "dft", "energy_above_hull_meV_per_atom": 3, "magnetic_order": "none"}, "notes_on_the_results": {"notes": ["In 10²¹ V/m², Vzz comes out as −10.7 (asymmetry 0.64) at Pd. That isn't given as a value, since it's what is left of large parts that cancel, on which our codes have disagreed.", "By Löwdin's projections, Ga's p orbital along the axis of Vzz holds 1.03 electrons, and the two across it 0.64 each on average. These counts move charge from anions to cations, so they compare only between sites with like neighbours, and to about 0.03 electron. In our tests such counts followed large changes of a gradient, but not always those of about 10%.", "At Ba and P, a coarser mesh of k-points may change the gradient by up to a quarter, or by 0.04 × 10²¹ V/m² where it is small.", "The remaining notes are on the crystal's structure and ground state.", "The ground state's bands, in r²SCAN, touch or overlap only slightly, and that functional can close a real gap."]}, "run_times": {"this_property": ["r²SCAN single point with electric field gradients, 2 runs (10 atoms): 13 s (1,024 k-points) and 18 s (2,000 k-points) on 16 vCPUs (AMD EPYC).", "r²SCAN single point (10 atoms, 432 k-points): 24 s on 4 vCPUs (AMD EPYC).", "Together these used 9.9 vCPU-minutes."]}}